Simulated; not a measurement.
{"formula": "SmPd2Si", "space_group": "Pnma", "property": "Bader charges", "method": {"name": "r²SCAN, with Bader's analysis of the density", "program": "our DFT code", "known_error": "In our tests on ten compounds of lanthanides with 4f in the core, our DFT code's charge on the lanthanide was 0.03 to 0.08 e higher than VASP's, and no other element's differed by more."}, "notes": ["A Bader charge is not an oxidation state: in a salt it's usually smaller, and in an alloy it also counts how the atoms share the space.", "Our own script averages the atoms' charges, and gives any maximum of the density on a bond between two like atoms of a non-metal or metalloid to those atoms.", "Electrons between the atoms, as in an electride, count as an atom's unless the density has a maximum there.", "The remaining notes are on the crystal's structure and ground state.", "Sm is calculated as trivalent, with its 4f electrons held in the core, so their moment and levels are left out. Its PAW file is pslibrary's, regenerated with an added f projector that was set by agreement with VASP."], "values": {"mean_charges_e": {"Sm": 1.61, "Pd": -0.81, "Si": 0.02}, "mean_basin_volumes_Å3": {"Sm": 17.6, "Pd": 19.8, "Si": 15.1}}, "structure": {"cell": {"a": 7.462, "b": 6.908, "c": 5.608}, "sites": [["Sm", "4c", 0.0305, 0.25, 0.1451], ["Pd", "8d", 0.175, 0.0521, 0.5931], ["Si", "4c", 0.3757, 0.25, 0.853]], "relaxed_in": "r²SCAN", "starting_structure": "a calculated one from the Materials Project"}, "ground_state": {"method": "r²SCAN", "program": "our DFT code", "energy_above_hull_meV_per_atom": 0, "magnetic_order_without_4f_moments": "none"}, "run_times": {"this_property": ["Our DFT code, r²SCAN single point with Bader charges (16 atoms, 300 k-points): 24 s on 16 vCPUs (AMD EPYC)."]}}